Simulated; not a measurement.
{"formula": "Pd5PtIn6", "space_group": "Cmmm", "property": "electric field gradients and quadrupole couplings", "method": {"name": "r²SCAN", "program": "dft", "known_error": "In our tests on 74 crystals, 83 quadrupole couplings of various elements lay typically 10% from the measured ones, and within 25% four times in five, though small ones can be far off."}, "notes": ["Spin–orbit coupling is left out, which can move the gradients at and beside Pt and In. In our tests it moved some heavy elements' by next to nothing, and Bi's in Bi₂Se₃ by over half."], "caution": "Some of these results are doubtful; see the notes after them.", "structure": {"cell": {"a": 4.63, "b": 13.896, "c": 6.524}, "sites": [["Pd", "2a", 0, 0, 0], ["Pd", "4i", 0, 0.3345, 0], ["Pd", "4j", 0, 0.329, 0.5], ["Pt", "2d", 0, 0, 0.5], ["In", "4l", 0, 0.5, 0.2518], ["In", "8n", 0, 0.1662, 0.249]], "relaxed_in": "r²SCAN", "starting_structure": "a calculated one from the Alexandria database"}, "values": {"sites": null}, "ground_state": {"method": "r²SCAN", "program": "dft", "energy_above_hull_meV_per_atom": 31, "magnetic_order": "none"}, "notes_on_the_results": {"notes": ["The gradients are for atoms at rest. Vzz is the tensor's principal value of largest size, in 10²¹ V/m², and η its asymmetry. A site's number counts its element's sites in the structure's order. None is given as a value, since a gradient at Pt didn't settle.", "The gradient at Pt didn't settle, since its Vzz of about −0.44 changes by 0.21 on a coarser mesh of k-points.", "Vzz at other sites: Pd1 +0.13, Pd2 +0.19 (with η = 0.97, so of unsure sign), Pd3 −0.29, In1 −1.80 (with η = 0.90, so of unsure sign), In2 +0.88 (with η = 0.86, so of unsure sign). Vzz at Pd1 and Pd2 is unsure, since it changes much with the k-points.", "At another element's site that isn't called unsure, a coarser mesh of k-points may change the gradient by up to a quarter, or by 0.04 × 10²¹ V/m² where it is small."]}, "run_times": {"this_property": ["r²SCAN single point with electric field gradients, 2 runs (12 atoms, 800 eV cutoff): 33 s (432 k-points) and 55 s (900 k-points) on 16 vCPUs (AMD EPYC)."]}}